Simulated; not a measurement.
{"material": "TiN(001) on YTaO₄(−111) (M′-fergusonite structure)", "family": "metal films on oxides and halides", "design": {"metal": "TiN(001)", "substrate": "YTaO4(-111)"}, "interface": "TiN(001) on YTaO₄(−111) (M′-fergusonite structure)", "metal_structure": "rock salt", "model": "A clean film on a clean face, at 0 K. It is strained to a common cell with at least six of its atoms to a layer, and never to a smaller one or a multiple of that, even where the two lattices match, so it usually meets the face at many different sites. The work of adhesion is the work to part them, or twice the metal's surface energy if that is less. The contact angle follows from it by the Young–Dupré equation.", "method": "r²SCAN+rVV10 with PAW at 450 eV, in the DFT code. The learned potential PET-MAD searched for the face's reconstruction and the film's placing, and DFT relaxed the lowest that it found, with the ceramic's lower half held and the film's outer layers rigid. There is no dipole correction. Each material's crystal and surface energy, and an insulator's band edges, were calculated once beforehand, and aren't among this design's timed runs.", "check_against_measurements": {"summary": "The work of adhesion was compared with published wetting, mostly read at second hand (Harding 1970, Ogino 1973, Li 1992, Gladkikh 2015, and others). Nearly all is of liquid drops, whose works were divided by 0.78, the median ratio of the liquids' measured tensions to the calculated surface energies. On 46 pairs, changes were 0.73 J/m² off, against 0.84 for predicting none, but changes of substrate alone were no better than predicting none, and Fe, Co and Ni on silica came out about 1 J/m² too low. So the least change is supported only for a change of metal. A single contact angle, fitted to all pairs, does better, at 0.60. Pairs that reacted in the laboratory were left out, though some are allowed here, such as Ti on MgO. The angle was not scored, and the height and the barrier are unchecked. Three pairs that were found later, on Y₂O₃ and BaTiO₃, were missed by 0.4 to 0.6 J/m², and leave those figures nearly as they are. Only 16 of the listed crystals were compared, so the rest are unchecked, as are films of Sb, Bi and compounds.", "properties": {"work of adhesion": {"bar": "missed, with an error in a change of 0.73 J/m² where at most 0.45 was allowed, and 73% of signs right where 80% were needed", "least_change_taken_as_resolved": "0.8 J/m²"}}, "failed": {"a work of adhesion's change between two substrates": "an error in a change of 0.68 J/m², against a bar of 0.45 and 0.60 for predicting no change"}}, "warnings": ["There is no Hubbard U, and no spin unless the metal is a magnet, so electrons that pass to the oxide's cations are poorly described.", "The film is perfectly ordered, and none of its elements is let gather at a face. Its contact angle is only formal."], "work_of_adhesion_J_per_m2": 1.29, "work_to_part_J_per_m2": 1.29, "work_to_part_before_sides_relax_J_per_m2": 2.19, "work_to_part_by_PET_MAD_J_per_m2": 0.87, "given_back_as_sides_relax_J_per_m2": {"film": 0.24, "ceramic": 0.66}, "contact_angle_degrees": 106, "metal_surface_energy_J_per_m2": 1.78, "ceramic_surface_energy_mean_of_both_faces_J_per_m2": 1.17, "first_layer_above_highest_ceramic_atom_angstrom": 1.92, "first_layer_to_nearest_ceramic_atom": {"N–O": {"least_angstrom": 2.53, "mean_angstrom": 2.72, "film_atoms": 10, "film_atoms_near_the_least": 9, "near_means_within_angstrom": 0.35}, "N–Ta": {"least_angstrom": 2.13, "mean_angstrom": 3.49, "film_atoms": 10, "film_atoms_near_the_least": 1, "near_means_within_angstrom": 0.35}, "N–Y": {"least_angstrom": 2.67, "mean_angstrom": 3.6, "film_atoms": 10, "film_atoms_near_the_least": 2, "near_means_within_angstrom": 0.35}, "Ti–O": {"least_angstrom": 2.0, "mean_angstrom": 2.33, "film_atoms": 10, "film_atoms_near_the_least": 7, "near_means_within_angstrom": 0.35}, "Ti–Ta": {"least_angstrom": 3.06, "mean_angstrom": 3.42, "film_atoms": 10, "film_atoms_near_the_least": 4, "near_means_within_angstrom": 0.35}, "Ti–Y": {"least_angstrom": 3.29, "mean_angstrom": 3.45, "film_atoms": 10, "film_atoms_near_the_least": 10, "near_means_within_angstrom": 0.35}}, "in_the_top_angstrom_of_a_cell_of_the_bare_face": "4 O", "area_angstrom2": 92.4, "film_principal_strains": [0.0397, -0.0043], "angle_as_laid_between_film_shortest_in_plane_bond_and_face_shortest_repeat_degrees": 17.7, "k_mesh": [4, 2, 1], "electron_barrier_with_HSE06_edges_eV": 1.0, "ceramic_HSE06_gap_on_its_mesh_eV": 5.75, "barrier_range_over_the_middle_atoms_eV": 0.44, "barrier_definition": "The bulk's HSE06 conduction edge, lined up on the electrostatic potential at the slab's middle atoms, less the slab's r²SCAN+rVV10 Fermi level. The range is the span of those atoms' line-ups. That span is between single sites of a thin, relaxed slab, and isn't the mean's error. In 173 test designs the innermost atoms alone moved the mean by at most about 0.25 eV.", "bulk_HSE06_and_r2SCAN_edges_seconds_on_16_CPUs": 59, "crystals": ["YTaO₄ is indexed in P2/c, with a = 5.103 Å, b = 5.430 Å, c = 5.291 Å, β = 96.4°, as DFT relaxed it. It started from the Crystallography Open Database's entry 1535553, which PET-MAD relaxed first."], "structure_relaxed_by_PET_MAD": {"cell_angstrom": [[6.927, 0.0, 0.0], [-0.283, 13.339, 0.0], [0.0, 0.0, 27.74]], "elements": ["O", "O", "O", "O", "O", "O", "O", "O", "Ta", "Ta", "Y", "Y", "Y", "Y", "Ta", "Ta", "O", "O", "O", "O", "O", "O", "O", "O", "O", "O", "O", "O", "O", "O", "O", "O", "Ta", "Ta", "Y", "Y", "Y", "Y", "Ta", "Ta", "O", "O", "O", "O", "O", "O", "O", "O", "O", "O", "O", "O", "O", "O", "O", "O", "Ta", "Ta", "Y", "Y", "Y", "Y", "Ta", "Ta", "O", "O", "O", "O", "O", "O", "O", "O", "Ti", "Ti", "Ti", "Ti", "Ti", "Ti", "Ti", "Ti", "Ti", "Ti", "N", "N", "N", "N", "N", "N", "N", "N", "N", "N", "Ti", "Ti", "Ti", "Ti", "Ti", "Ti", "Ti", "Ti", "Ti", "Ti", "N", "N", "N", "N", "N", "N", "N", "N", "N", "N", "Ti", "Ti", "Ti", "Ti", "Ti", "Ti", "Ti", "Ti", "Ti", "Ti", "N", "N", "N", "N", "N", "N", "N", "N", "N", "N", "Ti", "Ti", "Ti", "Ti", "Ti", "Ti", "Ti", "Ti", "Ti", "Ti", "N", "N", "N", "N", "N", "N", "N", "N", "N", "N"], "positions_angstrom": [[5.484, 6.025, 5.5], [1.879, 12.694, 5.5], [2.38, 6.428, 5.918], [5.703, 13.097, 5.918], [4.481, 2.156, 5.817], [0.876, 8.826, 5.817], [0.356, 2.596, 6.27], [3.678, 9.265, 6.27], [4.143, 5.379, 6.612], [0.538, 12.049, 6.612], [2.456, 1.751, 6.638], [5.778, 8.42, 6.638], [0.614, 4.918, 6.705], [3.937, 11.588, 6.705], [5.84, 1.455, 6.784], [2.235, 8.125, 6.784], [2.725, 4.014, 6.606], [6.047, 10.684, 6.606], [5.454, 4.443, 7.593], [1.849, 11.113, 7.593], [0.782, 0.296, 7.666], [4.104, 6.965, 7.666], [4.092, 0.344, 7.735], [0.487, 7.014, 7.735], [5.765, 1.886, 8.756], [2.16, 8.555, 8.756], [2.425, 2.093, 8.892], [5.747, 8.762, 8.892], [0.94, 4.472, 8.924], [4.262, 11.142, 8.924], [3.652, 4.917, 9.601], [0.047, 11.587, 9.601], [4.082, 0.858, 9.661], [0.477, 7.528, 9.661], [5.743, 4.022, 9.783], [2.138, 10.692, 9.783], [0.618, 0.554, 9.878], [3.941, 7.224, 9.878], [2.286, 3.716, 9.964], [5.603, 10.406, 9.981], [6.056, 6.33, 10.121], [2.417, 13.018, 10.052], [5.459, 0.078, 10.682], [1.807, 6.81, 10.825], [4.022, 2.542, 10.712], [0.325, 9.154, 10.815], [0.569, 2.631, 10.897], [3.832, 9.294, 10.939], [2.246, 4.137, 11.907], [5.445, 10.882, 11.892], [5.713, 4.274, 12.125], [2.232, 11.132, 12.047], [0.865, 0.092, 12.251], [4.402, 6.807, 12.192], [3.606, 0.584, 12.739], [-0.103, 7.145, 13.62], [0.557, 2.985, 12.829], [3.647, 9.936, 12.782], [2.128, 6.28, 13.025], [5.356, 12.968, 12.836], [3.907, 2.785, 12.906], [0.169, 9.394, 13.077], [5.49, 5.787, 13.271], [1.923, 12.731, 13.378], [5.997, 1.936, 13.341], [2.376, 8.632, 13.438], [1.94, 2.191, 13.804], [5.044, 9.415, 13.94], [0.607, 4.637, 13.815], [3.711, 11.724, 13.868], [3.83, 5.136, 13.984], [0.605, 11.299, 13.952], [6.57, 7.091, 15.945], [3.783, 5.659, 16.002], [7.893, 4.417, 15.951], [5.076, 9.665, 15.958], [9.324, 8.395, 15.979], [6.323, 13.781, 16.087], [3.742, 12.287, 15.943], [7.746, 11.064, 15.916], [4.958, 16.359, 16.114], [9.057, 15.125, 15.931], [5.849, 5.062, 15.833], [3.122, 3.67, 15.971], [6.983, 15.746, 15.974], [4.434, 7.669, 15.919], [8.655, 6.391, 15.821], [5.726, 11.738, 15.935], [2.991, 10.34, 15.977], [7.202, 9.07, 15.845], [4.323, 14.386, 15.87], [8.534, 13.11, 15.515], [8.61, 6.376, 17.998], [5.877, 5.084, 18.018], [3.08, 3.702, 18.045], [7.179, 9.057, 18.005], [4.449, 7.689, 18.023], [8.497, 13.041, 18.01], [5.712, 11.704, 18.037], [2.971, 10.387, 18.038], [7.067, 15.731, 18.056], [4.223, 14.358, 18.02], [6.538, 7.059, 18.002], [3.774, 5.7, 18.034], [7.949, 4.394, 18.012], [5.079, 9.703, 18.021], [9.272, 8.375, 18.001], [6.372, 13.72, 18.035], [3.632, 12.368, 18.007], [7.815, 11.06, 18.005], [4.93, 16.383, 18.052], [9.107, 15.039, 17.992], [6.52, 7.045, 20.127], [3.777, 5.711, 20.127], [7.962, 4.377, 20.127], [5.078, 9.713, 20.127], [9.262, 8.379, 20.127], [6.378, 13.714, 20.127], [3.635, 12.381, 20.127], [7.82, 11.047, 20.127], [4.936, 16.382, 20.127], [9.121, 15.048, 20.127], [5.869, 5.044, 20.127], [3.127, 3.71, 20.127], [7.028, 15.715, 20.127], [4.427, 7.712, 20.127], [8.612, 6.378, 20.127], [5.728, 11.714, 20.127], [2.985, 10.38, 20.127], [7.17, 9.046, 20.127], [4.286, 14.382, 20.127], [8.47, 13.048, 20.127], [8.612, 6.378, 22.24], [5.869, 5.044, 22.24], [3.127, 3.71, 22.24], [7.17, 9.046, 22.24], [4.427, 7.712, 22.24], [8.47, 13.048, 22.24], [5.728, 11.714, 22.24], [2.985, 10.38, 22.24], [7.028, 15.715, 22.24], [4.286, 14.382, 22.24], [6.52, 7.045, 22.24], [3.777, 5.711, 22.24], [7.962, 4.377, 22.24], [5.078, 9.713, 22.24], [9.262, 8.379, 22.24], [6.378, 13.714, 22.24], [3.635, 12.381, 22.24], [7.82, 11.047, 22.24], [4.936, 16.382, 22.24], [9.121, 15.048, 22.24]]}, "structure_relaxed_by_DFT": {"cell_angstrom": [[6.927, 0.0, 0.0], [-0.283, 13.339, 0.0], [0.0, 0.0, 27.74]], "elements": ["O", "O", "O", "O", "O", "O", "O", "O", "Ta", "Ta", "Y", "Y", "Y", "Y", "Ta", "Ta", "O", "O", "O", "O", "O", "O", "O", "O", "O", "O", "O", "O", "O", "O", "O", "O", "Ta", "Ta", "Y", "Y", "Y", "Y", "Ta", "Ta", "O", "O", "O", "O", "O", "O", "O", "O", "O", "O", "O", "O", "O", "O", "O", "O", "Ta", "Ta", "Y", "Y", "Y", "Y", "Ta", "Ta", "O", "O", "O", "O", "O", "O", "O", "O", "Ti", "Ti", "Ti", "Ti", "Ti", "Ti", "Ti", "Ti", "Ti", "Ti", "N", "N", "N", "N", "N", "N", "N", "N", "N", "N", "Ti", "Ti", "Ti", "Ti", "Ti", "Ti", "Ti", "Ti", "Ti", "Ti", "N", "N", "N", "N", "N", "N", "N", "N", "N", "N", "Ti", "Ti", "Ti", "Ti", "Ti", "Ti", "Ti", "Ti", "Ti", "Ti", "N", "N", "N", "N", "N", "N", "N", "N", "N", "N", "Ti", "Ti", "Ti", "Ti", "Ti", "Ti", "Ti", "Ti", "Ti", "Ti", "N", "N", "N", "N", "N", "N", "N", "N", "N", "N"], "positions_angstrom": [[5.484, 6.025, 5.5], [1.879, 12.694, 5.5], [2.38, 6.428, 5.918], [5.703, 13.097, 5.918], [4.481, 2.156, 5.817], [0.876, 8.826, 5.817], [0.356, 2.596, 6.27], [3.678, 9.265, 6.27], [4.143, 5.379, 6.612], [0.538, 12.049, 6.612], [2.456, 1.751, 6.638], [5.778, 8.42, 6.638], [0.614, 4.918, 6.705], [3.937, 11.588, 6.705], [5.84, 1.455, 6.784], [2.235, 8.125, 6.784], [2.725, 4.014, 6.606], [6.047, 10.684, 6.606], [5.454, 4.443, 7.593], [1.849, 11.113, 7.593], [0.782, 0.296, 7.666], [4.104, 6.965, 7.666], [4.092, 0.344, 7.735], [0.487, 7.014, 7.735], [5.765, 1.886, 8.756], [2.16, 8.555, 8.756], [2.425, 2.093, 8.892], [5.747, 8.762, 8.892], [0.94, 4.472, 8.924], [4.262, 11.142, 8.924], [3.652, 4.917, 9.601], [0.047, 11.587, 9.601], [4.082, 0.858, 9.661], [0.477, 7.528, 9.661], [5.743, 4.022, 9.783], [2.138, 10.692, 9.783], [0.618, 0.554, 9.878], [3.941, 7.224, 9.878], [2.29, 3.713, 9.982], [5.6, 10.405, 10.003], [6.053, 6.323, 10.071], [2.412, 13.01, 9.996], [5.462, 0.065, 10.639], [1.808, 6.804, 10.789], [4.02, 2.547, 10.69], [0.305, 9.144, 10.808], [0.558, 2.635, 10.855], [3.836, 9.294, 10.901], [2.237, 4.135, 11.879], [5.419, 10.914, 11.868], [5.707, 4.246, 12.104], [2.222, 11.142, 11.994], [0.834, 0.128, 12.201], [4.405, 6.77, 12.182], [3.617, 0.59, 12.645], [-0.096, 7.146, 13.562], [0.522, 2.981, 12.79], [3.624, 9.963, 12.747], [2.149, 6.302, 13.039], [5.35, 12.985, 12.841], [3.89, 2.799, 12.923], [0.161, 9.385, 13.105], [5.512, 5.745, 13.316], [1.903, 12.787, 13.38], [5.967, 1.95, 13.371], [2.371, 8.651, 13.432], [1.91, 2.157, 13.738], [5.027, 9.442, 13.888], [0.611, 4.642, 13.746], [3.674, 11.738, 13.822], [3.787, 5.1, 13.921], [0.612, 11.324, 13.876], [6.566, 7.105, 15.845], [3.759, 5.68, 15.911], [7.896, 4.428, 15.882], [5.09, 9.689, 15.891], [9.33, 8.42, 15.878], [6.339, 13.787, 15.984], [3.757, 12.317, 15.861], [7.725, 11.078, 15.848], [5.009, 16.339, 15.983], [9.034, 15.162, 15.863], [5.833, 5.078, 15.7], [3.107, 3.683, 15.91], [6.996, 15.755, 15.91], [4.418, 7.694, 15.854], [8.663, 6.403, 15.734], [5.731, 11.754, 15.863], [2.986, 10.36, 15.922], [7.196, 9.094, 15.754], [4.321, 14.392, 15.794], [8.541, 13.115, 15.466], [8.627, 6.387, 17.912], [5.865, 5.094, 17.894], [3.108, 3.715, 17.954], [7.189, 9.064, 17.913], [4.435, 7.715, 17.934], [8.507, 13.048, 17.894], [5.717, 11.721, 17.956], [2.979, 10.395, 17.95], [7.082, 15.746, 17.977], [4.221, 14.386, 17.927], [6.533, 7.068, 17.907], [3.779, 5.717, 17.938], [7.95, 4.408, 17.926], [5.084, 9.718, 17.934], [9.27, 8.388, 17.905], [6.375, 13.732, 17.93], [3.644, 12.382, 17.918], [7.815, 11.067, 17.918], [4.938, 16.397, 17.94], [9.113, 15.057, 17.913], [6.521, 7.057, 20.03], [3.779, 5.723, 20.03], [7.963, 4.389, 20.03], [5.079, 9.725, 20.03], [9.264, 8.391, 20.03], [6.38, 13.726, 20.03], [3.637, 12.392, 20.03], [7.822, 11.058, 20.03], [4.938, 16.394, 20.03], [9.122, 15.06, 20.03], [5.871, 5.056, 20.031], [3.128, 3.722, 20.031], [7.03, 15.727, 20.031], [4.429, 7.724, 20.031], [8.614, 6.39, 20.031], [5.729, 11.726, 20.031], [2.987, 10.392, 20.031], [7.172, 9.058, 20.031], [4.287, 14.393, 20.031], [8.472, 13.059, 20.031], [8.613, 6.39, 22.143], [5.871, 5.056, 22.143], [3.128, 3.722, 22.143], [7.171, 9.058, 22.143], [4.429, 7.724, 22.143], [8.472, 13.059, 22.143], [5.729, 11.726, 22.143], [2.987, 10.392, 22.143], [7.03, 15.727, 22.143], [4.287, 14.393, 22.143], [6.521, 7.057, 22.143], [3.779, 5.723, 22.143], [7.963, 4.389, 22.143], [5.079, 9.725, 22.143], [9.264, 8.391, 22.143], [6.38, 13.726, 22.143], [3.637, 12.392, 22.143], [7.822, 11.058, 22.143], [4.938, 16.394, 22.143], [9.122, 15.06, 22.143]]}, "run_times": ["search of a film's placings with PET-MAD (152 atoms): 175 s on 16 vCPUs (AMD EPYC).", "r²SCAN+rVV10 relaxation of a slab, 5 runs (72 to 152 atoms): 59 to 516 s each on 16 vCPUs (AMD EPYC).", "r²SCAN+rVV10 levels of a slab (152 atoms): 68 s on 16 vCPUs (AMD EPYC)."]}